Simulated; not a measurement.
{"formula": "Cs2MgCl4", "space_group": "Pnma", "property": "large polarons", "method": {"name": "r²SCAN+rVV10, by Fröhlich's model and Feynman's solution of it, from the band masses, the Born charges and the vibrations at Γ, with the response to a field in r²SCAN", "program": "dft", "known_error": "In our tests on six simple semiconductors and halides, the electrons' coupling lay within 20% of the value that follows from measurements in five (listed by Devreese, arXiv:cond-mat/0004497) and was half of it in CuCl (whose measured phonon we took from memory), and holes, edges of d or f bands and compounds of Pb, Bi or Po weren't tested."}, "notes": ["Masses are in electron masses, at the polar phonons' energy from each band edge, and α is the Fröhlich coupling. The model leaves out short-range forces, which can trap a carrier whatever its α.", "Here k is in the reciprocal vectors of the cell that is given.", "The remaining notes are on the crystal's structure and ground state.", "A real form can lie above another if it is made at high pressure or temperature. DFT can also misrank two forms, as r²SCAN puts rutile above anatase, and hcp Co above bcc.", "The gap of a halide in r²SCAN+rVV10 is typically 25 to 35% too narrow, by our tests."], "caution": "Some of these results are doubtful; see the notes after them.", "structure": {"cell": {"a": 9.783, "b": 7.346, "c": 12.96}, "sites": [["Cs", "4c", 0.0234, 0.25, 0.1749], ["Cs", "4c", 0.3628, 0.25, 0.9046], ["Mg", "4c", 0.2673, 0.25, 0.5776], ["Cl", "4c", 0.0032, 0.25, 0.9015], ["Cl", "4c", 0.1881, 0.25, 0.4087], ["Cl", "8d", 0.1722, -0.0049, 0.6534]], "relaxed_in": "r²SCAN+rVV10", "starting_structure": "a measured one from the Crystallography Open Database"}, "values": {"electron_frohlich_coupling": null, "electron_polaron_binding_meV": null, "electron_polaron_mass_m_e": null, "hole_frohlich_coupling": null, "hole_polaron_binding_meV": null, "hole_polaron_mass_m_e": null, "mean_longitudinal_polar_phonon_meV": null}, "ground_state": {"method": "r²SCAN+rVV10", "program": "dft", "energy_above_hull_meV_per_atom": 30, "magnetic_order": "none"}, "notes_on_the_results": {"notes": ["A polar vibration is so soft that the coupling depends on small errors in the forces. The lowest polar one lies at 27 cm⁻¹, and its kinetic energy is 92% Cs. Adding (2.5 meV)² to the square of each vibration's energy changes the coupling by more than our limit of 8%.", "ε∞ is 2.47 and ε₀ is 7.17, and 1/ε∞ − 1/ε₀, as a mean over directions, is 0.263. The longitudinal polar modes that screen most lie between 5 and 50 meV. One mean stands for them only roughly. Of all this, only ε∞ counts as a value.", "Electrons, at Γ: the conductivity mass is 0.41, and α uses ⟨√m⟩² = 0.41. Summed over the polar modes, α is 5.50, and with a mean phonon of 15 meV the length √(ħ/2mω) is 25.1 Å. The polaron is bound by 87.6 meV, and its mass is 2.1. With the band's anisotropy, the coupling is taken to add to the polaron's mass as α = 5.51 would in a round band. The polaron's mass is unsure, since at so strong a coupling it rises steeply with any error in α, and the carrier may trap itself. None of these numbers for the electrons counts as a value, since they rest on that soft vibration.", "Holes, at a point near k = (0.33, 0, 0): their bands are flat in some direction, so they have no mass, and the model doesn't apply.", "The remaining notes are on the crystal's structure and ground state.", "Another structure of this formula, one built by analogy with a form of Cs₂CaCl₄, in space group I4/mmm, lies 28 meV per atom below the crystal."]}, "run_times": {"this_property": ["r²SCAN+rVV10 finite-difference Γ-point phonons with their ground state (28 atoms, 12 k-points): 2.3 min on 16 vCPUs (AMD EPYC).", "r²SCAN DFPT permittivity and Born charges with their ground state (28 atoms, 12 k-points, further k-points of its own for the field's response): 33 s on 16 vCPUs (AMD EPYC).", "r²SCAN+rVV10 single point with band energies, 5 runs (28 atoms, 12 k-points): from 9 s (bands at 4 k-points) to 45 s (bands at 98 k-points) on 16 vCPUs (AMD EPYC), summing to 1.7 min.", "Together these used 74 vCPU-minutes."]}}